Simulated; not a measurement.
{"formula": "Ba4AgGa3", "space_group": "Pmm2", "property": "electric field gradients and quadrupole couplings", "method": {"name": "r²SCAN", "program": "dft", "known_error": "In our tests on 74 crystals, none a known magnet or with a U, 83 quadrupole couplings lay typically 10% from the measured ones, but small ones can be far off, and in four salts with nearly degenerate d orbitals Fe's Mössbauer splittings were mostly 1.6 to 3 times too large."}, "notes": ["The gradients are for atoms at rest. Vzz is the tensor's principal value of largest size. A coupling is the size of eQVzz/h, for the isotope's tabulated quadrupole moment Q (Stone, IAEA, INDC(NDS)-0833, 2021). A site's number counts its element's sites in the structure's order.", "The gradients are those of the magnetic state, whose order, uneven filling of the orbitals or slight distortion can give a site a gradient or an asymmetry that the structure's symmetry forbids. Where it makes a site's atoms differ, the largest is given. An NQR line leaves out the hyperfine field of that order, which would split it."], "caution": "Some of these results are doubtful; see the notes after them.", "structure": {"cell": {"a": 4.625, "b": 5.303, "c": 11.481}, "sites": [["Ba", "1a", 0, 0, 0], ["Ba", "1b", 0, 0.5, 0.4975], ["Ba", "1c", 0.5, 0, 0.2897], ["Ba", "1d", 0.5, 0.5, 0.7916], ["Ag", "1a", 0, 0, 0.6963], ["Ga", "1b", 0, 0.5, 0.1956], ["Ga", "1c", 0.5, 0, 0.5955], ["Ga", "1d", 0.5, 0.5, 0.0923]], "relaxed_in": "r²SCAN", "starting_structure": "a calculated one from the Alexandria database"}, "values": {"sites": {"Ba1": {"Vzz_1e21_V_per_m2": -4.72, "asymmetry": 0.91, "isotope": "137Ba", "quadrupole_coupling_size_MHz": 26.9, "highest_NQR_line_MHz": 15.2}, "Ba2": {"Vzz_1e21_V_per_m2": -6.62, "asymmetry": 0.3, "isotope": "137Ba", "quadrupole_coupling_size_MHz": 37.7, "highest_NQR_line_MHz": 19.2}, "Ba3": {"Vzz_1e21_V_per_m2": -3.25, "asymmetry": 0.7, "isotope": "137Ba", "quadrupole_coupling_size_MHz": 18.5, "highest_NQR_line_MHz": 9.99}, "Ba4": {"Vzz_1e21_V_per_m2": 10.1, "asymmetry": 0.92, "isotope": "137Ba", "quadrupole_coupling_size_MHz": 57.7, "highest_NQR_line_MHz": 32.7}, "Ag": {"Vzz_1e21_V_per_m2": -10.5, "asymmetry": 0.19}, "Ga1": {"Vzz_1e21_V_per_m2": 5.11, "asymmetry": 0.05, "Vzz_axis": "along c", "isotope": "69Ga", "quadrupole_coupling_size_MHz": 21.1, "highest_NQR_line_MHz": 10.6}, "Ga2": {"Vzz_1e21_V_per_m2": 2.56, "asymmetry": 0.85, "Vzz_axis": "along c", "isotope": "69Ga", "quadrupole_coupling_size_MHz": 10.6, "highest_NQR_line_MHz": 5.9}, "Ga3": {"Vzz_1e21_V_per_m2": 4.66, "asymmetry": 0.3, "Vzz_axis": "along c", "isotope": "69Ga", "quadrupole_coupling_size_MHz": 19.2, "highest_NQR_line_MHz": 9.77}}}, "ground_state": {"method": "r²SCAN", "program": "dft", "energy_above_hull_meV_per_atom": 50, "magnetic_order": "ferromagnetic", "kind_of_order_is_decided_in_this_method": false}, "notes_on_the_results": {"notes": ["By Löwdin's projections, Ga1's p orbital along the axis of Vzz holds 0.71 electrons, and the two across it 0.78 each on average; Ga2's p orbital along the axis of Vzz holds 0.83 electrons, and the two across it 0.84 each on average; Ga3's p orbital along the axis of Vzz holds 0.72 electrons, and the two across it 0.77 each on average. These counts move charge from anions to cations, so they compare only between sites with like neighbours, and to about 0.03 electron. In our tests an imbalance of under 0.2 electron followed the gradient poorly.", "At Ba1, Ba2, Ba3, Ba4 and Ag, a coarser mesh of k-points may change the gradient by up to a quarter, or by 0.04 × 10²¹ V/m² where it is small.", "Where the asymmetry is near 1, Vzz's sign and axis say little.", "The remaining notes are on the crystal's structure and ground state.", "The magnetic order is undecided, since a rougher run with opposed spins, which are slight within the atomic spheres, ended near or below parallel spins and wasn't followed up. DFT often gives a metal weak moments that the real one lacks, so this one's may not be real."]}, "run_times": {"this_property": ["r²SCAN single point with electric field gradients, 2 runs (8 atoms, spin-polarised): 95 s (640 k-points) and 3.5 min (1,404 k-points) on 16 vCPUs (AMD EPYC).", "r²SCAN single point (8 atoms, 336 k-points, spin-polarised): 61 s on 16 vCPUs (AMD EPYC).", "Together these used 97 vCPU-minutes."]}}